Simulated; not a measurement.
{"film": "porous organosilicate glass (SiCOH) with two methyl groups to three Si", "gas": "N₂", "method": "Plane-wave PAW DFT in VASP 6.6.1, at Γ, in fixed periodic cells with one neutral molecule or atom of the gas. The learned potential PET-MAD-S 1.6, with D3, proposed the sites and paths, and chose the optimiser's steps. Any structure here was then relaxed on r²SCAN+rVV10's own forces, with a cutoff of 400 eV and VASP's standard PAW datasets for most non-metals. Those settings also gave the vibrations, and leave multiple bonds such as N₂'s about 1% too long. Energies are single points at those structures, with more accurate datasets and a cutoff of 600 eV, in r²SCAN+rVV10, rev-vdW-DF2, PBE0-D3(BJ) and r²SCAN. The last lacks long-range dispersion, and any of them may prefer another site or path than the first's. Spin is assumed to be absent. Energies have no zero-point or thermal term, unless they say so.", "cells": "The film is modelled by 5 periodic cells, with no surface, which were chosen from 12 for a low energy and a wide gap. Each was built from chosen groups, with no dangling bond, by Wooten, Winer and Weaire's bond switching on our own rough springs, at a chosen 1.12 g/cm³ and around a pore about 1 nm wide, so its chemistry is assumed, and a deposited film has more defects. The learned potential PET-MAD-S 1.6 then relaxed each, with or without a brief anneal, and kept whichever of 50 or more local disturbances lowered it, and r²SCAN+rVV10 relaxed it to zero stress. This case tried 5 of them, with their atoms relaxed again in VASP.", "check_against_measurements": "This case has no verdict of its own. r²SCAN+rVV10's medians, with zero-point energy, were compared with measurements by marks that were set beforehand. For He, Ne, H₂, O₂, Ar and N₂ in plain, melt-quenched amorphous SiO₂ they're 0.07 eV from silica glass's heats of solution on average, and five bind too strongly. That passes the mark of 0.1 eV, but is 64% of their mean size, so it shows little more than that they're small. SiO₂ of ordinary density that was built by bond switching does the same.", "known_errors": "These are in r²SCAN+rVV10, with percentages of the values' mean size. A case's cells scatter by 0.12 eV (33%) on average, as a standard deviation, so a median of five is itself rough. In cells of 22 films, nearly all of light elements, eight k-points, relaxing at the final settings, or single points in a second code (our DFT code) each moved the value by at most 0.006 eV (under 2%) on average, as did eight copies of the cell with one molecule, in the learned potential. A harder search from another seed found a site more than 0.05 eV lower in 1 of 30 cells, by 0.38 eV (57% of that one).", "film_alone": {"atoms_in_a_cell": {"Si": 27, "C": 18, "O": 45, "H": 54}, "density_g_per_cm3": 1.32, "median_gap_at_Γ_eV": {"r²SCAN+rVV10": 6.24, "rev-vdW-DF2": 5.26, "PBE0-D3(BJ)": 7.77, "r²SCAN": 6.38}}, "definitions": "A cell's energy of solution is that of moving one molecule or atom from the vacuum to the lowest site found in that cell, and is negative where it binds. The gas has to stay whole, with no new covalent bond, though it may bind to a metal's ion, and H₂O, NH₃, HF and H₂ to any cation. The potential relaxed it from dozens of starts in each cell, and r²SCAN+rVV10 from the lowest few of those. A real film also has rare sites that cells so small lack, which could hold the first of a gas more tightly. The gas's vibrations are harmonic, with the film held. One whose force constant is negative or under 0.05 eV/Å² is listed as soft, and is raised to that wherever it's used. The film's strain energy is that of its atoms as they stand, with the gas taken away, minus the relaxed film's. Two of the film's atoms count as bonded up to 0.33 Å beyond their covalent radii's sum, but not a metal to a metal, Si or Ge, nor two cations that only share an edge. A bond is listed as broken or made only if their distance also changes by more than 0.5 Å.", "cells_with_a_value": 5, "free_gas_in_r²SCAN+rVV10": {"bonds_Å": [1.111], "wavenumbers_per_cm": [2500]}, "median_energy_of_solution_eV": {"r²SCAN+rVV10": -0.2, "rev-vdW-DF2": -0.2, "PBE0-D3(BJ)": -0.21, "r²SCAN": -0.04}, "methods_with_dispersion_agree": {"on_the_sign": true, "spread_eV": 0.01, "as_a_percent_of_r²SCAN+rVV10's": 5}, "r²SCAN+rVV10's_median_with_the_gas's_zero-point_energy_eV": -0.19, "by_cell": {"cell 1": {"energy_above_the_free_gas_eV": {"r²SCAN+rVV10": -0.21, "rev-vdW-DF2": -0.2, "PBE0-D3(BJ)": -0.21, "r²SCAN": -0.04}, "r²SCAN+rVV10": {"zero-point_energy_above_the_free_gas's_eV": 0.02, "gas's_wavenumbers_per_cm": ["soft", 50, 70, 80, 100, 2490], "gas's_bonds_Å": [1.112], "nearest_contacts_Å": "N···H 2.78, N···H 2.83, N···H 3.02, N···O 3.10, N···O 3.22, N···H 3.29", "gas's_Bader_charge": -0.01, "from_its_centre_to_the_untouched_film's_nearest_atom_Å": 2.7, "film's_largest_move_Å": "H 0.17", "film's_strain_energy_eV": 0.01, "film's_bonds_changed": "none", "gas's_atoms_from_its_centre_Å": "N 0.28 0.05 -0.48; N -0.28 -0.05 0.48", "film's_atoms_within_4_Å_of_that_centre": "H -0.69 2.66 -0.44; H -1.87 0.64 -2.23; O 1.92 -2.55 -0.10; O 3.05 -0.52 1.07; H -1.10 -3.02 -0.69; O 2.75 2.05 0.47; H -0.81 -0.92 3.32; O 1.99 1.13 2.78; C -1.62 3.24 -0.45; Si 3.14 0.98 1.64; H -2.25 2.90 0.37; Si 3.36 -1.93 0.33; C -2.02 0.58 -3.31; O 0.32 -0.96 -3.80; H -2.14 3.03 -1.39; Si 1.24 -3.63 -1.10"}}, "cell 2": {"energy_above_the_free_gas_eV": {"r²SCAN+rVV10": -0.24, "rev-vdW-DF2": -0.24, "PBE0-D3(BJ)": -0.25, "r²SCAN": -0.09}, "r²SCAN+rVV10": {"zero-point_energy_above_the_free_gas's_eV": 0.02, "gas's_wavenumbers_per_cm": ["soft", 50, 60, 70, 80, 2500], "gas's_bonds_Å": [1.111], "nearest_contacts_Å": "N···H 2.91, N···H 2.93, N···H 3.02, N···O 3.23, N···O 3.37, N···O 3.40", "gas's_Bader_charge": -0.01, "from_its_centre_to_the_untouched_film's_nearest_atom_Å": 3.17, "film's_largest_move_Å": "H 0.10", "film's_strain_energy_eV": 0.0, "film's_bonds_changed": "none", "gas's_atoms_from_its_centre_Å": "N -0.02 -0.20 -0.52; N 0.02 0.20 0.52", "film's_atoms_within_4_Å_of_that_centre": "O -1.62 2.63 -0.84; O 3.34 -0.05 -0.40; H 1.59 -0.26 -2.96; H 0.51 -0.19 3.36; O -3.30 0.64 -0.88; H -1.42 1.83 2.61; O 0.21 3.72 0.70; O 3.15 0.75 2.08; Si -2.91 2.03 -1.62; H -2.08 -1.10 -3.19"}}, "cell 3": {"energy_above_the_free_gas_eV": {"r²SCAN+rVV10": -0.18, "rev-vdW-DF2": -0.18, "PBE0-D3(BJ)": -0.19, "r²SCAN": -0.04}, "r²SCAN+rVV10": {"zero-point_energy_above_the_free_gas's_eV": 0.02, "gas's_wavenumbers_per_cm": ["soft", 40, 50, 70, 80, 2500], "gas's_bonds_Å": [1.112], "nearest_contacts_Å": "N···H 2.83, N···H 2.92, N···H 3.00, N···H 3.12, N···O 3.23, N···O 3.32", "gas's_Bader_charge": 0.0, "from_its_centre_to_the_untouched_film's_nearest_atom_Å": 3.05, "film's_largest_move_Å": "H 0.12", "film's_strain_energy_eV": 0.0, "film's_bonds_changed": "none", "gas's_atoms_from_its_centre_Å": "N -0.08 -0.24 -0.50; N 0.08 0.24 0.50", "film's_atoms_within_4_Å_of_that_centre": "H 2.22 -1.71 -1.26; H 1.21 -2.15 1.93; H -0.06 1.53 -2.82; O -2.49 1.87 -0.90; O -2.97 -1.44 0.92; O -2.93 1.15 1.59; H 2.81 -1.49 1.53; H 0.20 -2.61 -2.49; C 2.18 -1.85 2.35; H 2.01 -1.01 3.03; H -1.56 -2.61 -2.38; Si -3.32 -0.34 2.08; C -0.71 2.37 -3.06"}}, "cell 4": {"energy_above_the_free_gas_eV": {"r²SCAN+rVV10": -0.19, "rev-vdW-DF2": -0.19, "PBE0-D3(BJ)": -0.2, "r²SCAN": -0.06}, "r²SCAN+rVV10": {"zero-point_energy_above_the_free_gas's_eV": 0.02, "gas's_wavenumbers_per_cm": ["soft", 40, 60, 70, 80, 2500], "gas's_bonds_Å": [1.112], "nearest_contacts_Å": "N···H 2.82, N···H 2.86, N···H 3.10, N···O 3.18, N···H 3.21, N···H 3.27", "gas's_Bader_charge": 0.0, "from_its_centre_to_the_untouched_film's_nearest_atom_Å": 2.96, "film's_largest_move_Å": "H 0.17", "film's_strain_energy_eV": 0.0, "film's_bonds_changed": "none", "gas's_atoms_from_its_centre_Å": "N 0.35 -0.25 -0.35; N -0.35 0.25 0.35", "film's_atoms_within_4_Å_of_that_centre": "H 2.18 1.05 1.94; H 2.06 -2.06 1.05; H -2.97 0.66 -0.61; O -0.75 -2.28 2.23; H 1.45 2.92 -1.20; H 2.82 1.80 -1.02; H -3.21 -0.76 -1.65; H 2.47 -0.43 -2.75; H 2.69 -0.50 2.62; O -0.33 -3.79 0.12; C -3.70 -0.09 -0.93; C 2.51 0.55 2.85; Si 0.17 -3.49 1.63; O -3.16 -1.83 1.25; C 1.93 -2.98 1.63; H -2.12 0.31 3.28; H 3.40 -1.83 -0.74; H 1.04 -0.79 -3.73"}}, "cell 5": {"energy_above_the_free_gas_eV": {"r²SCAN+rVV10": -0.2, "rev-vdW-DF2": -0.21, "PBE0-D3(BJ)": -0.21, "r²SCAN": -0.04}, "r²SCAN+rVV10": {"zero-point_energy_above_the_free_gas's_eV": 0.02, "gas's_wavenumbers_per_cm": ["soft", "soft", 50, 60, 80, 2490], "gas's_bonds_Å": [1.112], "nearest_contacts_Å": "N···H 2.73, N···H 3.06, N···H 3.06, N···O 3.25, N···O 3.26, N···H 3.34", "gas's_Bader_charge": 0.0, "from_its_centre_to_the_untouched_film's_nearest_atom_Å": 2.84, "film's_largest_move_Å": "H 0.20", "film's_strain_energy_eV": 0.0, "film's_bonds_changed": "none", "gas's_atoms_from_its_centre_Å": "N -0.38 -0.13 0.38; N 0.38 0.13 -0.38", "film's_atoms_within_4_Å_of_that_centre": "H -2.19 0.91 -1.86; H 2.20 0.94 1.95; H 0.48 2.43 -1.84; O 0.87 -3.14 0.41; H 1.99 -0.65 2.67; O -1.11 -3.05 -1.35; O 0.70 -1.95 -2.87; H -2.21 2.94 0.32; Si -0.61 -3.69 0.04; C 2.57 0.27 2.73; O -1.65 -3.27 1.20; C -2.25 1.61 -2.71; H -0.64 -1.54 3.49; H -1.68 2.51 -2.47"}}}, "run_times": ["r²SCAN+rVV10 relaxation and vibrations of the free gas, in VASP (2 atoms): 443 s on 16 vCPUs (Intel Xeon).", "single points in r²SCAN+rVV10, then rev-vdW-DF2, then r²SCAN, then PBE0-D3(BJ), in VASP, 16 runs (2 to 146 atoms): 156 to 2,145 s each on 16 vCPUs (AMD EPYC, Intel Xeon).", "r²SCAN+rVV10 relaxation of the film alone, in VASP, 5 runs (144 atoms): 348 to 709 s each on 16 vCPUs (AMD EPYC, Intel Xeon).", "the search for sites and paths with the learned potential PET-MAD-S 1.6, 5 runs (146 atoms): 4,046 to 7,319 s each on 16 vCPUs (AMD EPYC, Intel Xeon).", "r²SCAN+rVV10 relaxation of the gas at a site, in VASP, 20 runs (146 atoms): 293 to 1,546 s each on 16 vCPUs (AMD EPYC, Intel Xeon).", "r²SCAN+rVV10 search for the saddle at a top, in VASP, 80 runs (146 atoms): 461 to 5,268 s each on 16 vCPUs (AMD EPYC, Intel Xeon).", "r²SCAN+rVV10 relaxations from both sides of the highest top, in VASP, 5 runs (146 atoms): 1,572 to 2,619 s each on 16 vCPUs (AMD EPYC, Intel Xeon).", "single points in r²SCAN+rVV10, in VASP, 10 runs (144 atoms): 317 to 587 s each on 16 vCPUs (AMD EPYC, Intel Xeon).", "r²SCAN+rVV10 vibrations of the gas in the held film, in VASP, 10 runs (146 atoms): 786 to 1,569 s each on 16 vCPUs (AMD EPYC, Intel Xeon)."]}